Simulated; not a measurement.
{"formula": "Tb2Cu(SO4)2(TeO3)2", "space_group": "P-1", "property": "lattice thermal conductivity", "of": {"temperature_K": 300}, "method": {"name": "the phonons' Boltzmann equation with three-phonon, four-phonon and isotope scattering but none by spins, and wave-like tunnelling between branches, on forces from r²SCAN", "program": "Our DFT code, phono3py 4.13 and FourPhonon 1.3, with our own scripts for the force constants", "known_error": "In our test of r²SCAN near 300 K on 44 crystals that are bonded in three dimensions, it lay typically 13% above single crystals' measured values and 50% above polycrystals', and one in ten was off by a factor of 2. None of those was a metal or a magnet, or held hydrogen."}, "notes": ["The conductivity is a mean over directions, for the perfect lattice as it is at 0 K, whether or not that survives to this temperature.", "The force constants were fitted to the forces in 70 randomly displaced supercells, with Born charges found by perturbation theory in our DFT code with PBEsol+U, on the crystal as relaxed in that, with a U of 7 eV on Cu.", "The forces are those of the antiferromagnetic state that was calculated, at 0 K. Heat that the spins carry is left out, and so is their scattering of phonons. That scattering would lower the lattice's part, above all where the spins are disordered. In our test at 300 K, MnF₂, MnO and MnTe, and NiO and Fe₂O₃ with a U, came out at 0.7 to 1.4 times their measured conductivities, but Cr₂O₃ at 3.4 times.", "The strongest bonds set the cubic forces' share, which says little of a loosely held atom.", "The carriers' medians are weighted by the heat that each mode carries, and that of the free path needn't be the product of the other two. These medians follow whichever modes still carry the heat, so more scattering can raise them.", "Branches are counted from the lowest at each wavevector.", "The phonons' mesh has 315 wavevectors, and a listed mode's share of the heat is that of all its equivalent wavevectors together. The modes nearest Γ also stand for the longer waves that the mesh misses, so their shares, and those of the lowest frequencies, depend on the mesh. The four-phonon rates are sampled at random, so the lifetime and share of a mode that is scattered mostly that way can be far off.", "Tunnelling between branches is in the conductivity, and is left out of the shares of the heat and of the medians.", "The 4f levels of Tb, which scatter phonons and hold heat in a real crystal, are left out.", "An element's sites are numbered in the order in which the structure lists them.", "The heat capacity and the diffusivity too are the vibrations' alone.", "Wavevectors q are in the reciprocal axes of the conventional cell.", "Our tests of these vibrations against measurement had no crystal with a partly filled 4f shell in the core.", "The values leave out spin–orbit coupling.", "The remaining notes are on the crystal's structure and ground state.", "Tb is calculated as trivalent, with its 4f electrons held in the core, so their moment and levels are left out. Its PAW file is pslibrary's, regenerated with an added f projector that was set by agreement with VASP.", "Tb's filled 4f level can really lie above the anions' bands, and narrow the gap greatly.", "The ground state's values with spin–orbit coupling are our DFT code's without it, plus the changes that VASP finds in r²SCAN, since our DFT code can't add it with our PAW files that hold 4f electrons in the core.", "r²SCAN can choose the wrong magnetic order, or give one to a crystal that really has none."], "caution": "The crystal's structure or ground state is in some doubt; see the notes after the results.", "structure": {"cell": {"a": 5.171, "b": 7.857, "c": 8.146, "alpha": 62.33, "beta": 74.11, "gamma": 85.34}, "sites": [["Tb", "2i", 0.0662, 0.2498, 0.5208], ["Cu", "1a", 0, 0, 0], ["Te", "2i", 0.4924, 0.7281, 0.1522], ["S", "2i", 0.2565, 0.7456, 0.7512], ["O", "2i", 0.1403, 0.7433, 0.9369], ["O", "2i", 0.1488, 0.5835, 0.7396], ["O", "2i", 0.1766, 0.9202, 0.5941], ["O", "2i", 0.2527, 0.9276, 0.1558], ["O", "2i", 0.2552, 0.5597, 0.3878], ["O", "2i", 0.2709, 0.1861, 0.7578], ["O", "2i", 0.4481, 0.2597, 0.2858]], "relaxed_in": "r²SCAN", "starting_structure": "a measured one from the Crystallography Open Database"}, "values": {"conductivity_W_per_m_K": 2.3, "conductivity_by_axis_W_per_m_K": {"a": 2.7, "b": 1.9, "c": 2.0}, "principal_conductivities_W_per_m_K": [1.7, 2.3, 2.8], "isotopically_pure_conductivity_W_per_m_K": 2.3, "conductivity_in_100_nm_grains_W_per_m_K": 1.8, "conductivity_by_axis_within_one_100_nm_grain_W_per_m_K": {"a": 2.2, "b": 1.4, "c": 1.6}, "frequency_below_which_heat_is_carried_in_100_nm_grains_cm-1": {"50%": 52, "90%": 268}, "percent_of_heat_by_the_lowest_three_branches_in_100_nm_grains": 68, "lattice_thermal_diffusivity_mm2_per_s": 1.0, "isochoric_heat_capacity_MJ_per_m3_K": 2.2, "heat_carriers": {"median_free_path_nm": 20, "median_speed_km_per_s": 2.4, "median_lifetime_ps": 7.7, "percent_of_heat_capacity_that_carries_half_the_heat": 0.82}, "frequency_below_which_heat_is_carried_cm-1": {"50%": 45, "90%": 199}, "percent_of_heat_by_frequency_cm-1": {"0 to 50": 57, "50 to 100": 23, "100 to 150": 6, "150 to 200": 3, "200 to 250": 2, "250 to 300": 2, "300 to 350": 1, "350 to 400": 1, "400 to 450": 1, "over 450": 4}, "percent_of_heat_by_branch": {"1": 27, "2": 30, "3": 18, "4": 2, "5": 2, "6": 1, "7 to 63": 19}, "modes_that_carry_the_most_heat": [{"branch": 3, "at": "q = (1/9, 0, 0)", "equivalent_wavevectors": 2, "frequency_cm-1": 34, "speed_km_per_s": 4.2, "lifetime_ps": 18, "percent_of_heat": 2.8}, {"branch": 2, "at": "q = (0, 1/7, 0)", "equivalent_wavevectors": 2, "frequency_cm-1": 19, "speed_km_per_s": 2.7, "lifetime_ps": 40, "percent_of_heat": 2.1}, {"branch": 2, "at": "q = (1/9, 0, 0)", "equivalent_wavevectors": 2, "frequency_cm-1": 21, "speed_km_per_s": 3.0, "lifetime_ps": 27, "percent_of_heat": 2.0}, {"branch": 3, "at": "q = (0, 1/7, 1/5)", "equivalent_wavevectors": 2, "frequency_cm-1": 38, "speed_km_per_s": 4.1, "lifetime_ps": 13, "percent_of_heat": 2.0}, {"branch": 3, "at": "q = (0, 0, 1/5)", "equivalent_wavevectors": 2, "frequency_cm-1": 38, "speed_km_per_s": 3.7, "lifetime_ps": 16, "percent_of_heat": 2.0}, {"branch": 3, "at": "q = (0, 1/7, 0)", "equivalent_wavevectors": 2, "frequency_cm-1": 31, "speed_km_per_s": 4.4, "lifetime_ps": 13, "percent_of_heat": 1.9}, {"branch": 2, "at": "q = (1/9, 1/7, 1/5)", "equivalent_wavevectors": 2, "frequency_cm-1": 25, "speed_km_per_s": 2.5, "lifetime_ps": 33, "percent_of_heat": 1.8}, {"branch": 2, "at": "q = (1/9, 0, 1/5)", "equivalent_wavevectors": 2, "frequency_cm-1": 27, "speed_km_per_s": 2.8, "lifetime_ps": 27, "percent_of_heat": 1.8}], "heat_capacity_weighted_anharmonic_linewidth_percent_of_frequency": 2.4, "cubic_forces_at_classical_thermal_displacements_percent_of_harmonic": 13, "four_phonon_percent_of_heat_carrying_phonons_scattering": 18, "tunnelling_percent_of_conductivity": 12}, "ground_state": {"method": "r²SCAN", "program": "our DFT code", "energy_above_hull_meV_per_atom": 0, "magnetic_order_without_4f_moments": "antiferromagnetic"}, "notes_on_the_results": {"notes": ["The direction of the lowest principal value lies 26° from b.", "The conductivity would be 24% higher without four-phonon scattering, and unchanged in the relaxation-time approximation.", "Our own correction for the longest sound waves, which phono3py's mesh samples poorly, gives 14% of the conductivity.", "The grains' walls are taken to scatter every phonon. The conductivity in grains includes 0.28 W/(m K) of tunnelling, which was calculated again with the walls' scattering added to the modes' widths. The values by axis within one grain include tunnelling.", "Tunnelling isn't calculated again for the mean values without four-phonon scattering and with one isotope of each element, but is held at 0.27 W/(m K).", "By the fitted force constants, the lowest optical mode at Γ is 75 cm⁻¹, with 46% of its kinetic energy on O (20% on O2 and 13% on O7), 36% on Tb and 12% on Te; and the lowest mode of the waves that double the cell, at q = (0, 1/2, 0), is 36 cm⁻¹, with 35% of its kinetic energy on Tb, 26% on O and 22% on Te. Under 40 cm⁻¹ the fit can be off by tens of cm⁻¹, and can hide a weak instability. A mode can be low because its atoms are heavy, so these shares needn't show which atom is held most loosely.", "A separate calculation of its harmonic spectrum, by frozen waves, found no imaginary mode at its own wavevectors.", "The remaining notes are on the crystal's structure and ground state.", "Without a U, the gap in r²SCAN of a compound with moments on an open d shell can be several times too narrow."]}, "run_times": {"this_property": ["Drawing of randomly displaced supercells: 6 s on 4 vCPUs (AMD EPYC).", "Our DFT code, r²SCAN single point, 74 runs (spin-polarised): from 36 s (126 atoms, 4 k-points) to 4.3 min (210 atoms, 9 k-points) on 16 vCPUs (AMD EPYC), summing to 2.0 h.", "Our DFT code, PBEsol+U single point, 3 runs (42 atoms, spin-polarised): from 20 s (18 k-points) to 57 s (80 k-points) on 16 vCPUs (AMD EPYC), summing to 2.1 min.", "Our DFT code, PBEsol+U search for the lowest filling of the orbitals (42 atoms, 8 k-points, spin-polarised, light settings): 39 s on 4 vCPUs (AMD EPYC).", "Our DFT code, PBEsol+U relaxation (42 atoms, 18 k-points, spin-polarised, 10 steps): 2.9 min on 16 vCPUs (AMD EPYC).", "Our DFT code, PBEsol+U single point with band energies, 2 runs (42 atoms, 80 k-points, spin-polarised): 97 s (bands at 45 k-points) and 2.0 min (bands at 87 k-points) on 16 vCPUs (AMD EPYC).", "Our DFT code, PBEsol+U DFPT permittivity and Born charges with their ground state (42 atoms, 32 k-points, 32-point k-mesh for the field's response in a reduced basis, spin-polarised): 9.9 min on 32 vCPUs (AMD EPYC).", "phono3py and FourPhonon, phonon Boltzmann transport with three-phonon scattering and randomly sampled four-phonon processes, after a fit of force constants to given forces (21 atoms, 315 three-phonon q-points): 22 min on 16 vCPUs (AMD EPYC).", "Together these used 45 vCPU-hours."]}}